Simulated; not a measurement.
{"formula": "Ti2Pt2GeSi", "space_group": "Pm", "property": "elastic stiffness", "method": {"name": "r²SCAN, from the stresses under strains of about 1% with the atoms relaxed, at 0 K", "program": "dft", "known_error": "In our tests of r²SCAN on semiconductors and insulators without moments, the bulk modulus was typically 6% from the measured one (167 crystals), and the shear modulus 4%, mostly too high (57)."}, "notes": ["The constants are the independent ones, in Voigt's notation, with x along a and y in the plane of a and b.", "The first three moduli are a polycrystal's, as Hill's means of Reuss's and Voigt's bounds, and they give the sound speeds and the Debye temperature. The hydrostatic bulk modulus is a single crystal's, in the limit of zero pressure. The minimum conductivity is Cahill's estimate of what vibrations alone would carry in the same solid fully disordered, at high temperature, and isn't the crystal's.", "An elastically stable crystal can still have unstable vibrations.", "The values leave out spin–orbit coupling.", "The remaining notes are on the crystal's structure and ground state.", "In an intermetallic compound, boride, carbide or silicide of a transition metal, the gap in r²SCAN can be too wide as well as too narrow.", "With spin–orbit coupling a gap in r²SCAN is usually too narrow, so it needn't be nearer the real one than the gap without."], "caution": "The crystal's structure or ground state is in some doubt; see the notes after the results.", "values": {"bulk_modulus_GPa": 173, "shear_modulus_GPa": 72.3, "young_modulus_GPa": 190, "poisson_ratio": 0.32, "elastically_stable": true, "elastic_constants_GPa": {"C11": 299, "C12": 111, "C13": 110, "C22": 283, "C23": 126, "C33": 283, "C44": 79.2, "C55": 63.8, "C66": 63.9, "C15": -0.1, "C25": 21.5, "C35": -21.4, "C46": 21.5}, "density_g_per_cm3": 9.45, "hydrostatic_bulk_modulus_GPa": 173, "bulk_modulus_bounds_GPa": [173, 173], "shear_modulus_bounds_GPa": [68.5, 76.0], "universal_anisotropy_index": 0.54, "bulk_over_shear_modulus": 2.4, "young_moduli_along_x_y_z_GPa": [239, 199, 199], "linear_compressibilities_along_x_y_z_per_TPa": [1.92, 1.92, 1.93], "longitudinal_sound_speed_km_per_s": 5.34, "transverse_sound_speed_km_per_s": 2.76, "mean_sound_speed_km_per_s": 3.09, "debye_temperature_K": 357, "minimum_lattice_thermal_conductivity_W_per_m_K": 0.91}, "structure": {"cell": {"a": 10.231, "b": 4.175, "c": 10.234, "beta": 109.45}, "sites": [["Ti", "1a", 0, 0, 0], ["Ti", "1a", 0.2484, 0, 0.7461], ["Ti", "1a", 0.4968, 0, 0.4967], ["Ti", "1a", 0.7458, 0, 0.2471], ["Ti", "1b", 0.1223, 0.5, 0.3737], ["Ti", "1b", 0.3727, 0.5, 0.1227], ["Ti", "1b", 0.6248, 0.5, 0.8726], ["Ti", "1b", 0.8713, 0.5, 0.6212], ["Pt", "1a", 0.2509, 0, 0.4972], ["Pt", "1a", 0.4959, 0, 0.2503], ["Pt", "1a", 0.7533, 0, 0.002], ["Pt", "1a", 0.9977, 0, 0.7474], ["Pt", "1b", 0.1239, 0.5, 0.1284], ["Pt", "1b", 0.3741, 0.5, 0.8676], ["Pt", "1b", 0.6187, 0.5, 0.6184], ["Pt", "1b", 0.867, 0.5, 0.3682], ["Ge", "1a", 0.4987, 0, 0.9977], ["Ge", "1a", 0.7474, 0, 0.7476], ["Ge", "1a", 0.997, 0, 0.4964], ["Ge", "1b", 0.1239, 0.5, 0.874], ["Si", "1a", 0.2478, 0, 0.2486], ["Si", "1b", 0.3728, 0.5, 0.6213], ["Si", "1b", 0.6209, 0.5, 0.3717], ["Si", "1b", 0.8737, 0.5, 0.1236]], "relaxed_in": "r²SCAN", "starting_structure": "a calculated one from the Open Quantum Materials Database"}, "ground_state": {"method": "r²SCAN", "program": "dft", "energy_above_hull_meV_per_atom": 5, "magnetic_order": "none"}, "notes_on_the_results": {"notes": ["The remaining notes are on the crystal's structure and ground state.", "The ground state's band edges weren't searched for again with spin–orbit coupling, so its gap with that may be too wide."]}, "run_times": {"this_property": ["r²SCAN relaxation in a fixed cell for the elastic constants, 8 runs (24 atoms, 48 k-points, 4 steps): 58 s to 2.4 min each on 16 vCPUs (Intel Xeon), summing to 11 min."]}}